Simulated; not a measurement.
{"formula": "Ni5ZnTe", "space_group": "P4/mmm", "property": "Bader charges", "method": {"name": "r²SCAN, with Bader's analysis of the density", "program": "our DFT code", "known_error": "In our tests on over 100 crystals, our DFT code's and VASP's mean charges of an element differed by 0.01 e in the median, and by about 0.3 e at most, in perchlorates, where our DFT code's match a calculation with all the electrons."}, "notes": ["A Bader charge is not an oxidation state: in a salt it's usually smaller, and in an alloy it also counts how the atoms share the space.", "Our own script averages the atoms' charges, and gives any maximum of the density on a bond between two like atoms of a non-metal or metalloid to those atoms.", "Electrons between the atoms, as in an electride, count as an atom's unless the density has a maximum there.", "The values leave out spin–orbit coupling."], "structure": {"cell": {"a": 3.619, "c": 6.918}, "sites": [["Ni", "1a", 0, 0, 0], ["Ni", "4i", 0, 0.5, 0.2453], ["Zn", "1c", 0.5, 0.5, 0], ["Te", "1b", 0, 0, 0.5]], "relaxed_in": "r²SCAN", "starting_structure": "a calculated one from the Alexandria database"}, "values": {"mean_charges_e": {"Ni": -0.06, "Zn": 0.31, "Te": -0.02}, "mean_basin_volumes_Å3": {"Ni": 11.8, "Zn": 10.6, "Te": 20.9}}, "ground_state": {"method": "r²SCAN", "program": "our DFT code", "energy_above_hull_meV_per_atom": 104, "magnetic_order": "none"}, "run_times": {"this_property": ["Our DFT code, r²SCAN single point with Bader charges (7 atoms, 968 k-points): 30 s on 4 vCPUs (AMD EPYC)."]}}